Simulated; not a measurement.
{"fragment": "cyclo[CCH(O)CH2CHCHCH]", "formula": "C6H6O", "face": "Ru(10-11)", "about": "Part of a network of reactions for the thermal atomic layer deposition of Ru on itself. The slab was cut from the crystal at rev-vdW-DF2's lattice (a = 2.711, c = 4.276 Å), and is 6.5 Å thick, with its lowest 50% of atoms held. In rev-vdW-DF2 its surface energy is 10% above that of the lowest face that was tried, (0001). In rev-vdW-DF2's tests of this slab with Cl, CO and an adatom, a finer k-mesh than the energies' moved an energy of adsorption by up to 0.02 eV (1.0%), a wider cell (where the site was the same) by 0.008 eV (0.4%), and more held layers by 0.09 eV (4.8%), where the percentages are of those energies' mean size.", "method": "Plane-wave PAW DFT. rev-vdW-DF2 made the structures and vibrations, from starts that learned potentials proposed, and r²SCAN+rVV10, optB88-vdW and RPBE are single points on those structures. optB88-vdW is close kin to rev-vdW-DF2, so their agreement shows little, and RPBE has no dispersion, so it binds large fragments too weakly. A star marks what is adsorbed. Each fragment is alone in its cell on a clean face, where a film that grows is crowded and rough. Energies are electronic, with no zero-point energy unless they say so. The slab is Ru56, with its lowest 28 atoms held, in a cell of 0.93 nm² by 25 Å, with a dipole correction. Its k-mesh is 2×2 shifted for structures and 3×3 for energies, which are extrapolated from a Gaussian smearing of 0.2 eV. Each energy had a search for lower electronic states. rev-vdW-DF2's also tested for a magnet, and the other methods have spin only where it found one. Free molecules and solids were relaxed in rev-vdW-DF2 too, in cells and meshes of their own, and each method has one cutoff for them and the slab. Atoms count as bonded within 1.22 times the sum of their covalent radii plus 0.1 Å, and hollows of different stacking aren't told apart. Wavenumbers are with the slab held still, so by the reduced mass the stretch of a bond to one of its atoms is too low, by up to about half where that atom is much the lighter.", "search": "The learned potential PET-MAD relaxed 112 starts, which were made by docking it at random sites. It then tried 96 changes to the lowest. Another learned potential relaxed 144 more starts. DFT relaxed 5 of the proposed structures.", "known_errors": ["Against 9 binding energies of H, O and small molecules on Ru, Rh and Ir, derived from measurements, the mean absolute error was 0.33 eV (29% of the mean size) in rev-vdW-DF2, 0.49 (43%) in r²SCAN+rVV10, 0.33 (29%) in optB88-vdW and 0.29 (25%) in RPBE. In rev-vdW-DF2, all of them were too strong. RPBE's error is mostly that of NH₃ and two alkanes, which it binds too weakly or not at all. In rev-vdW-DF2, 7 differences between them of over 0.2 eV (0.61 on average) were 25% off, and 100% had the right sign. So rev-vdW-DF2 missed our pass mark (0.2 eV and 25%, with differences under 50% off and 85% right in sign). Trends between faces are barely tested. No measured case had a halogen, a precursor or a large ligand, or was on Mo or a compound.", "A random 75 early fragments were searched again, about three times as hard and from another seed. In rev-vdW-DF2 that found a state over 0.1 eV lower (3% of a mean formation energy) in 6 of them, by at most 0.8 eV. The larger ones among them had had about 50 to 65 starts on PET-MAD, where later ones have 112."], "first_starts_that_became_something_else_on_PET-MAD": {"cyclo[C(O)CCHCHCHCH2]* + H*": 23, "cyclo[CCH(O)CH2CCHCH]* + H*": 2, "cyclo[CCH(O)CH2CHCCH]* + H*": 2, "cyclo[CCHCHCHCH2CHO]*": 1, "others": 6}, "formation_energy_eV": {"reaction": "H2O(g) + 6 CH4(g) → cyclo[CCH(O)CH2CHCHCH]* + 10 H2(g)", "rev-vdW-DF2": 4.68, "r²SCAN+rVV10": 5.28, "optB88-vdW": 4.75, "RPBE": 7.46, "range": "2.78 eV, 50% of their mean size (0.60 eV without RPBE)", "signs": "agree"}, "in_rev-vdW-DF2": {"bonded": "O to 2 Ru; C to 2 Ru; C to 1 Ru (×3)", "bonds_to_the_slab_Å": {"O1–Ru(s)": [2.07, 2.08], "C4–Ru(s)": [2.09, 2.09], "C5–Ru(s)": [2.23], "C7–Ru(s)": [2.21], "C9–Ru(s)": [2.17]}, "own_bonds_Å": {"O1–C2": 1.45, "C2–C4": 1.52, "C4–C5": 1.46, "C5–C7": 1.47, "C7–C9": 1.49, "C2–C11": 1.54, "C9–C11": 1.53}, "bader_charge_e": -1.07, "bader_charges_e": {"O1": -0.97, "C2": 0.47, "C4": -0.31, "C5": -0.16, "C7": -0.14, "C9": -0.14, "C11": 0.04}, "work_function_eV": {"clean": 5.2, "with_it": 4.46}, "d_band_centre_of_the_bonded_atoms_when_clean_eV": -1.38, "largest_move_of_a_slab_atom_Å": 0.16, "wavenumbers_cm-1": "118 175 200 255 322 361 374 388 460 485 509 540 619 719 763 791 833 852 896 916 941 970 1019 1048 1135 1143 1197 1242 1255 1266 1278 1304 1402 2744 2877 2890 2892 2928 2981", "poses_and_their_eV_above_it_on_the_structures_mesh": [["O to 2 Ru; C to 2 Ru; C to 1 Ru (×3)", 0.0], ["O to 3 Ru; C to 2 Ru (×2); C to 1 Ru (×2)", 0.33], ["O to 2 Ru; C to 2 Ru; C to 1 Ru (×3)", 0.34], ["O to 2 Ru; C to 2 Ru (×2); C to 1 Ru (×2)", 0.5], ["O to 2 Ru; C to 2 Ru; C to 1 Ru", 0.68]], "structure_Å": "O1 0.00 0.00 1.47; C2 0.27 -1.17 2.28; H3 -0.48 -1.14 3.10; C4 0.08 -2.45 1.49; C5 1.06 -3.51 1.67; H6 0.70 -4.56 1.80; C7 2.47 -3.22 1.95; H8 3.05 -3.95 2.54; C9 2.77 -1.77 2.11; H10 3.77 -1.60 2.56; C11 1.68 -1.03 2.88; H12 1.90 0.04 2.98; H13 1.65 -1.45 3.90; Ru(s) 1.10 0.16 -0.27; Ru(s) -1.56 0.16 0.11; Ru(s) 1.08 -2.56 -0.35; Ru(s) -1.52 -2.61 0.15; Ru(s) 3.36 -3.91 0.06; Ru(s) 3.38 -1.21 0.11"}, "run_times": ["a search for a fragment's poses with the learned potential PET-MAD (69 atoms): 480 s on 16 vCPUs (AMD EPYC).", "relaxations with a learned potential, and not DFT (69 atoms): 25 s on one shared H100.", "rev-vdW-DF2 relaxation of a slab, 6 runs (56 to 69 atoms): 27 to 244 s each on 16 vCPUs (AMD EPYC, Intel Xeon).", "rev-vdW-DF2 single point on a slab, with a search for lower electronic states, 3 runs (56 to 69 atoms): 19 to 386 s each on 16 vCPUs (AMD EPYC).", "r²SCAN+rVV10 single point on a slab, with a search for lower electronic states, 2 runs (56 to 69 atoms): 107 to 215 s each on 16 vCPUs (AMD EPYC).", "optB88-vdW single point on a slab, with a search for lower electronic states, 2 runs (56 to 69 atoms): 68 to 122 s each on 16 vCPUs (Intel Xeon).", "RPBE single point on a slab, with a search for lower electronic states, 2 runs (56 to 69 atoms): 29 to 38 s each on 16 vCPUs (AMD EPYC).", "rev-vdW-DF2 force constants of an adsorbate by finite differences in the DFT code, 3 runs (69 atoms): 418 to 610 s each on 16 vCPUs (AMD EPYC, Intel Xeon)."]}